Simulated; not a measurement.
{"material": "amorphous B₁O₀.₆N₀.₆ on 4H-SiC", "family": "amorphous insulators on GaN and silicon carbide", "design": {"channel": "4H-SiC", "host": "B", "guest": null, "share": 0.4, "nitrogen": 0.5}, "what": "one periodic stack of amorphous B₁O₀.₆N₀.₆ and 4H-SiC(0001), with two interfaces", "formula": "B62C120H24N42O42Si120", "method": "Quenched from the melt with the learned potential PET-MAD, and partly relaxed in r²SCAN with the channel's inner planes held. The barriers use this stack's line-up, HSE06 edges for the channel, and dielectric-dependent PBE0 edges for the vibrating glass. The channel is two mirrored halves, whose backs are capped with hydrogen and face each other across a gap.", "check_against_measurements": {"summary": "Barriers for holes were compared with 18 photoemission values from three groups, mostly of simple oxides on GaN. A change of insulator within one group's values was 0.63 eV off, against 1.03 eV for predicting no change, but among the metal oxides alone it was hardly better than predicting no change. Barriers for electrons failed the same check (1.6 eV off, no better than no change), and oxynitrides, the interface's own dipole and the other properties are unchecked.", "properties": {"barrier for holes": {"bar": "missed, with an error in a change of 0.63 eV, where 0.5 was allowed and predicting no change gives 1.03", "least_change_taken_as_resolved": "0.65 eV"}}, "failed": {"barrier for electrons": "an error in a change of 1.63 eV, against a bar of 0.50 and 1.60 for predicting no change"}}, "known_limit": "Against 12 measured cases on GaN and SiC, ten of this method's conduction edges were within about 0.8 eV, as often high as low. MgO's was about 3 eV too low, and that of an oxide of Al and Ti 1.5 eV too high. So a change in the barrier for electrons between insulators was no better than predicting none.", "caveats": ["By our own rule, a cell is partly crystallised if its cations' strongest Bragg peak is over half a perfect crystal's. Glassy ones have 0.15 to 0.4 of it, and some lie between.", "The hybrid's gaps of these glasses can miss those of real films by about 2 eV either way. Silica's is 9.9 eV against a measured 8.9 (Afanas'ev and Stesmans, 2000), and MgO's barriers on GaN are 2.3 eV for holes and 0.1 for electrons, against a measured 1.2 and 2.8 (Supardan and colleagues, 2019)."], "quench_ps": 13.8, "partly_crystallised": false, "strongest_bragg_peak_of_the_cations": 0.125, "barriers_ev": {"electrons": 3.429, "holes": 0.333}, "r2scan_gap_at_one_k_point_ev": 0.142, "largest_force_left_ev_angstrom": 0.129, "structure_from_learned_potential": {"lattice_angstrom": [[9.228, 5.328, 0.0], [-9.228, 5.328, 0.0], [0.0, 0.0, 45.536]], "sites_fractional": [["Si", 0.0036, 0.4995, 0.5999], ["Si", 0.1669, 0.8364, 0.6038], ["Si", 0.0012, 0.0064, 0.6031], ["Si", 0.1641, 0.3307, 0.6012], ["Si", 0.3313, 0.6668, 0.6016], ["Si", 0.3397, 0.1775, 0.6012], ["Si", 0.5033, 0.4988, 0.5997], ["Si", 0.6623, 0.821, 0.6], ["Si", 0.511, 0.993, 0.6024], ["Si", 0.6736, 0.3372, 0.603], ["Si", 0.8399, 0.6662, 0.5998], ["Si", 0.8335, 0.1683, 0.5987], ["C", 0.1679, 0.6709, 0.5882], ["C", 0.3399, 0.0025, 0.5922], ["C", 0.1682, 0.1672, 0.5877], ["C", 0.3325, 0.4991, 0.5889], ["C", 0.4987, 0.827, 0.5865], ["C", 0.507, 0.3351, 0.5872], ["C", 0.6708, 0.6626, 0.5867], ["C", 0.8308, 0.9966, 0.5886], ["C", 0.6652, 0.1669, 0.5883], ["C", 0.8363, 0.4983, 0.5869], ["C", 0.0034, 0.8395, 0.5889], ["C", 0.0022, 0.3334, 0.5863], ["Si", 0.1669, 0.668, 0.5465], ["Si", 0.3345, 0.0002, 0.5476], ["Si", 0.1666, 0.1666, 0.5463], ["Si", 0.3327, 0.4999, 0.5466], ["Si", 0.4994, 0.8322, 0.5458], ["Si", 0.5017, 0.3337, 0.5461], ["Si", 0.6674, 0.6659, 0.5457], ["Si", 0.833, 0.999, 0.5465], ["Si", 0.6657, 0.1669, 0.5465], ["Si", 0.8332, 0.4991, 0.546], ["Si", 0.0009, 0.835, 0.5468], ["Si", 0.0006, 0.3335, 0.5455], ["C", 0.1667, 0.5, 0.5328], ["C", 0.3333, 0.8333, 0.5328], ["C", 0.1667, 1.0, 0.5328], ["C", 0.3333, 0.3333, 0.5328], ["C", 0.5, 0.6667, 0.5328], ["C", 0.5, 0.1667, 0.5328], ["C", 0.6667, 0.5, 0.5328], ["C", 0.8333, 0.8333, 0.5328], ["C", 0.6667, 1.0, 0.5328], ["C", 0.8333, 0.3333, 0.5328], ["C", 0.0, 0.6667, 0.5328], ["C", 0.0, 0.1667, 0.5328], ["Si", 0.1667, 0.5, 0.4912], ["Si", 0.3333, 0.8333, 0.4912], ["Si", 0.1667, 1.0, 0.4912], ["Si", 0.3333, 0.3333, 0.4912], ["Si", 0.5, 0.6667, 0.4912], ["Si", 0.5, 0.1667, 0.4912], ["Si", 0.6667, 0.5, 0.4912], ["Si", 0.8333, 0.8333, 0.4912], ["Si", 0.6667, 1.0, 0.4912], ["Si", 0.8333, 0.3333, 0.4912], ["Si", 0.0, 0.6667, 0.4912], ["Si", 0.0, 0.1667, 0.4912], ["C", 0.1667, 0.6667, 0.4774], ["C", 0.3333, 0.0, 0.4774], ["C", 0.1667, 0.1667, 0.4774], ["C", 0.3333, 0.5, 0.4774], ["C", 0.5, 0.8333, 0.4774], ["C", 0.5, 0.3333, 0.4774], ["C", 0.6667, 0.6667, 0.4774], ["C", 0.8333, 0.0, 0.4774], ["C", 0.6667, 0.1667, 0.4774], ["C", 0.8333, 0.5, 0.4774], ["C", 0.0, 0.8333, 0.4774], ["C", 0.0, 0.3333, 0.4774], ["Si", 0.1667, 0.6667, 0.4359], ["Si", 0.3333, 0.0, 0.4359], ["Si", 0.1667, 0.1667, 0.4359], ["Si", 0.3333, 0.5, 0.4359], ["Si", 0.5, 0.8333, 0.4359], ["Si", 0.5, 0.3333, 0.4359], ["Si", 0.6667, 0.6667, 0.4359], ["Si", 0.8333, 0.0, 0.4359], ["Si", 0.6667, 0.1667, 0.4359], ["Si", 0.8333, 0.5, 0.4359], ["Si", 0.0, 0.8333, 0.4359], ["Si", 0.0, 0.3333, 0.4359], ["C", 1.0, 0.5, 0.4222], ["C", 0.1667, 0.8333, 0.4222], ["C", 0.0, 0.0, 0.4222], ["C", 0.1667, 0.3333, 0.4222], ["C", 0.3333, 0.6667, 0.4222], ["C", 0.3333, 0.1667, 0.4222], ["C", 0.5, 0.5, 0.4222], ["C", 0.6667, 0.8333, 0.4222], ["C", 0.5, 1.0, 0.4222], ["C", 0.6667, 0.3333, 0.4222], ["C", 0.8333, 0.6667, 0.4222], ["C", 0.8333, 0.1667, 0.4222], ["Si", 1.0, 0.5, 0.3806], ["Si", 0.1667, 0.8333, 0.3806], ["Si", 0.0, 0.0, 0.3806], ["Si", 0.1667, 0.3333, 0.3806], ["Si", 0.3333, 0.6667, 0.3806], ["Si", 0.3333, 0.1667, 0.3806], ["Si", 0.5, 0.5, 0.3806], ["Si", 0.6667, 0.8333, 0.3806], ["Si", 0.5, 1.0, 0.3806], ["Si", 0.6667, 0.3333, 0.3806], ["Si", 0.8333, 0.6667, 0.3806], ["Si", 0.8333, 0.1667, 0.3806], ["C", 0.1667, 0.6667, 0.3668], ["C", 0.3333, 0.0, 0.3668], ["C", 0.1667, 0.1667, 0.3668], ["C", 0.3333, 0.5, 0.3668], ["C", 0.5, 0.8333, 0.3668], ["C", 0.5, 0.3333, 0.3668], ["C", 0.6667, 0.6667, 0.3668], ["C", 0.8333, 0.0, 0.3668], ["C", 0.6667, 0.1667, 0.3668], ["C", 0.8333, 0.5, 0.3668], ["C", 0.0, 0.8333, 0.3668], ["C", 0.0, 0.3333, 0.3668], ["H", 0.1667, 0.6667, 0.3433], ["H", 0.3333, 0.0, 0.3433], ["H", 0.1667, 0.1667, 0.3433], ["H", 0.3333, 0.5, 0.3433], ["H", 0.5, 0.8333, 0.3433], ["H", 0.5, 0.3333, 0.3433], ["H", 0.6667, 0.6667, 0.3433], ["H", 0.8333, 0.0, 0.3433], ["H", 0.6667, 0.1667, 0.3433], ["H", 0.8333, 0.5, 0.3433], ["H", 0.0, 0.8333, 0.3433], ["H", 0.0, 0.3333, 0.3433], ["Si", 0.0048, 0.5047, 0.0012], ["Si", 0.162, 0.8342, 0.0015], ["Si", 0.9922, 0.9971, 0.002], ["Si", 0.1783, 0.3256, 0.9977], ["Si", 0.3229, 0.6607, 0.999], ["Si", 0.334, 0.1631, 0.0004], ["Si", 0.5065, 0.5062, 0.9979], ["Si", 0.6655, 0.853, 0.9988], ["Si", 0.4924, 0.0005, 0.9999], ["Si", 0.6772, 0.3386, 0.9983], ["Si", 0.8351, 0.6705, 0.0002], ["Si", 0.8326, 0.1678, 0.0078], ["C", 0.166, 0.6692, 0.0148], ["C", 0.3307, 0.9985, 0.0145], ["C", 0.1657, 0.1611, 0.014], ["C", 0.3351, 0.4988, 0.012], ["C", 0.4923, 0.8319, 0.0121], ["C", 0.5052, 0.3364, 0.0117], ["C", 0.6683, 0.6772, 0.0112], ["C", 0.8318, 0.0023, 0.0166], ["C", 0.6644, 0.1666, 0.0139], ["C", 0.8364, 0.5032, 0.0145], ["C", 0.998, 0.8349, 0.015], ["C", 0.0068, 0.3337, 0.0117], ["Si", 0.1664, 0.6674, 0.0558], ["Si", 0.3327, 0.9996, 0.0558], ["Si", 0.1669, 0.1659, 0.0555], ["Si", 0.334, 0.4995, 0.0545], ["Si", 0.4982, 0.8323, 0.0547], ["Si", 0.5016, 0.3347, 0.0544], ["Si", 0.6666, 0.6687, 0.0543], ["Si", 0.8327, 0.9993, 0.0572], ["Si", 0.6656, 0.1668, 0.0561], ["Si", 0.8336, 0.5009, 0.0555], ["Si", 0.9998, 0.8335, 0.056], ["Si", 0.0022, 0.3337, 0.0556], ["C", 0.1667, 0.5, 0.069], ["C", 0.3333, 0.8333, 0.069], ["C", 0.1667, 1.0, 0.069], ["C", 0.3333, 0.3333, 0.069], ["C", 0.5, 0.6667, 0.069], ["C", 0.5, 0.1667, 0.069], ["C", 0.6667, 0.5, 0.069], ["C", 0.8333, 0.8333, 0.069], ["C", 0.6667, 1.0, 0.069], ["C", 0.8333, 0.3333, 0.069], ["C", 0.0, 0.6667, 0.069], ["C", 0.0, 0.1667, 0.069], ["Si", 0.1667, 0.5, 0.1106], ["Si", 0.3333, 0.8333, 0.1106], ["Si", 0.1667, 1.0, 0.1106], ["Si", 0.3333, 0.3333, 0.1106], ["Si", 0.5, 0.6667, 0.1106], ["Si", 0.5, 0.1667, 0.1106], ["Si", 0.6667, 0.5, 0.1106], ["Si", 0.8333, 0.8333, 0.1106], ["Si", 0.6667, 1.0, 0.1106], ["Si", 0.8333, 0.3333, 0.1106], ["Si", 0.0, 0.6667, 0.1106], ["Si", 0.0, 0.1667, 0.1106], ["C", 0.1667, 0.6667, 0.1244], ["C", 0.3333, 0.0, 0.1244], ["C", 0.1667, 0.1667, 0.1244], ["C", 0.3333, 0.5, 0.1244], ["C", 0.5, 0.8333, 0.1244], ["C", 0.5, 0.3333, 0.1244], ["C", 0.6667, 0.6667, 0.1244], ["C", 0.8333, 0.0, 0.1244], ["C", 0.6667, 0.1667, 0.1244], ["C", 0.8333, 0.5, 0.1244], ["C", 0.0, 0.8333, 0.1244], ["C", 0.0, 0.3333, 0.1244], ["Si", 0.1667, 0.6667, 0.1659], ["Si", 0.3333, 0.0, 0.1659], ["Si", 0.1667, 0.1667, 0.1659], ["Si", 0.3333, 0.5, 0.1659], ["Si", 0.5, 0.8333, 0.1659], ["Si", 0.5, 0.3333, 0.1659], ["Si", 0.6667, 0.6667, 0.1659], ["Si", 0.8333, 0.0, 0.1659], ["Si", 0.6667, 0.1667, 0.1659], ["Si", 0.8333, 0.5, 0.1659], ["Si", 0.0, 0.8333, 0.1659], ["Si", 0.0, 0.3333, 0.1659], ["C", 1.0, 0.5, 0.1796], ["C", 0.1667, 0.8333, 0.1796], ["C", 0.0, 0.0, 0.1796], ["C", 0.1667, 0.3333, 0.1796], ["C", 0.3333, 0.6667, 0.1796], ["C", 0.3333, 0.1667, 0.1796], ["C", 0.5, 0.5, 0.1796], ["C", 0.6667, 0.8333, 0.1796], ["C", 0.5, 1.0, 0.1796], ["C", 0.6667, 0.3333, 0.1796], ["C", 0.8333, 0.6667, 0.1796], ["C", 0.8333, 0.1667, 0.1796], ["Si", 1.0, 0.5, 0.2212], ["Si", 0.1667, 0.8333, 0.2212], ["Si", 0.0, 0.0, 0.2212], ["Si", 0.1667, 0.3333, 0.2212], ["Si", 0.3333, 0.6667, 0.2212], ["Si", 0.3333, 0.1667, 0.2212], ["Si", 0.5, 0.5, 0.2212], ["Si", 0.6667, 0.8333, 0.2212], ["Si", 0.5, 1.0, 0.2212], ["Si", 0.6667, 0.3333, 0.2212], ["Si", 0.8333, 0.6667, 0.2212], ["Si", 0.8333, 0.1667, 0.2212], ["C", 0.1667, 0.6667, 0.235], ["C", 0.3333, 0.0, 0.235], ["C", 0.1667, 0.1667, 0.235], ["C", 0.3333, 0.5, 0.235], ["C", 0.5, 0.8333, 0.235], ["C", 0.5, 0.3333, 0.235], ["C", 0.6667, 0.6667, 0.235], ["C", 0.8333, 0.0, 0.235], ["C", 0.6667, 0.1667, 0.235], ["C", 0.8333, 0.5, 0.235], ["C", 0.0, 0.8333, 0.235], ["C", 0.0, 0.3333, 0.235], ["H", 0.1667, 0.6667, 0.2585], ["H", 0.3333, 0.0, 0.2585], ["H", 0.1667, 0.1667, 0.2585], ["H", 0.3333, 0.5, 0.2585], ["H", 0.5, 0.8333, 0.2585], ["H", 0.5, 0.3333, 0.2585], ["H", 0.6667, 0.6667, 0.2585], ["H", 0.8333, 0.0, 0.2585], ["H", 0.6667, 0.1667, 0.2585], ["H", 0.8333, 0.5, 0.2585], ["H", 0.0, 0.8333, 0.2585], ["H", 0.0, 0.3333, 0.2585], ["O", 0.0695, 0.3642, 0.8376], ["B", 0.933, 0.1599, 0.7089], ["B", 0.6956, 0.1946, 0.8527], ["B", 0.2783, 0.0781, 0.7539], ["O", 0.2405, 0.3982, 0.88], ["N", 0.6547, 0.6631, 0.7706], ["B", 0.3134, 0.3848, 0.9027], ["B", 0.5788, 0.3217, 0.8721], ["B", 0.5753, 0.7423, 0.6976], ["N", 0.8642, 0.6575, 0.6372], ["B", 0.7614, 0.043, 0.7518], ["N", 0.4827, 0.7766, 0.8466], ["N", 0.7028, 0.3709, 0.6416], ["N", 0.7744, 0.9456, 0.7729], ["B", 0.8005, 0.841, 0.8701], ["B", 0.8323, 0.1856, 0.6631], ["B", 0.2695, 0.6909, 0.6642], ["O", 0.9493, 0.9857, 0.9668], ["N", 0.4929, 0.0224, 0.9621], ["B", 0.4255, 0.1009, 0.9476], ["B", 0.5441, 0.5381, 0.9325], ["O", 0.3226, 0.6743, 0.6381], ["B", 0.264, 0.9147, 0.6658], ["N", 0.7836, 0.0816, 0.7203], ["N", 0.7124, 0.1835, 0.678], ["N", 0.1168, 0.5979, 0.8606], ["B", 0.0944, 0.3136, 0.7489], ["N", 0.904, 0.5295, 0.6766], ["B", 0.84, 0.995, 0.9523], ["B", 0.1677, 0.3036, 0.8563], ["N", 0.9288, 0.831, 0.8703], ["B", 0.4088, 0.2648, 0.7918], ["B", 0.9939, 0.7746, 0.6524], ["B", 0.5708, 0.6273, 0.7439], ["O", 0.8816, 0.068, 0.9268], ["B", 0.3578, 0.2377, 0.8417], ["B", 0.0276, 0.5295, 0.6646], ["N", 0.391, 0.3202, 0.6837], ["N", 0.2906, 0.2469, 0.9161], ["B", 0.2864, 0.1539, 0.6813], ["O", 0.6714, 0.3723, 0.6953], ["B", 0.0084, 0.6284, 0.7986], ["O", 0.1393, 0.3145, 0.6376], ["N", 0.4471, 0.4233, 0.7903], ["B", 0.2031, 0.8141, 0.7416], ["O", 0.9376, 0.6189, 0.7729], ["N", 0.6616, 0.0833, 0.92], ["B", 0.818, 0.0761, 0.7916], ["O", 0.1435, 0.8302, 0.9651], ["N", 0.012, 0.5027, 0.9624], ["O", 0.1427, 0.1015, 0.6856], ["B", 0.8061, 0.4901, 0.7013], ["N", 0.4174, 0.2377, 0.8701], ["B", 0.043, 0.191, 0.6521], ["B", 0.8574, 0.2995, 0.7631], ["N", 0.324, 0.8352, 0.6781], ["B", 0.9262, 0.1099, 0.8735], ["O", 0.8816, 0.1975, 0.8874], ["B", 0.0805, 0.5114, 0.837], ["B", 0.5394, 0.9175, 0.8459], ["O", 0.8393, 0.1844, 0.6337], ["B", 0.275, 0.2314, 0.9475], ["B", 0.6739, 0.0974, 0.7048], ["O", 0.8849, 0.8261, 0.7971], ["N", 0.771, 0.1513, 0.7722], ["O", 0.4322, 0.5088, 0.9135], ["B", 0.8592, 0.5216, 0.7525], ["O", 0.7889, 0.375, 0.7572], ["N", 0.335, 0.1515, 0.9626], ["O", 0.194, 0.6962, 0.7377], ["O", 0.0494, 0.2067, 0.7277], ["O", 0.3527, 0.2326, 0.6359], ["O", 0.0619, 0.1583, 0.8642], ["B", 0.604, 0.5469, 0.7911], ["N", 0.7264, 0.345, 0.962], ["B", 0.8161, 0.5176, 0.6501], ["N", 0.6254, 0.7779, 0.6371], ["O", 0.3312, 0.0584, 0.6747], ["O", 0.5252, 0.0195, 0.7116], ["O", 0.2091, 0.3003, 0.9628], ["B", 0.5734, 0.6367, 0.6516], ["N", 0.9723, 0.7644, 0.9208], ["N", 0.1448, 0.8373, 0.6426], ["N", 0.5047, 0.4972, 0.638], ["O", 0.5212, 0.5147, 0.962], ["B", 0.6098, 0.0105, 0.9481], ["O", 0.4181, 0.2039, 0.8171], ["O", 0.9769, 0.8486, 0.6757], ["O", 0.6865, 0.5388, 0.8136], ["B", 0.8039, 0.1179, 0.9112], ["O", 0.2826, 0.6368, 0.9641], ["B", 0.5751, 0.866, 0.6513], ["O", 0.0032, 0.3622, 0.7577], ["N", 0.2691, 0.3019, 0.833], ["B", 0.0077, 0.8511, 0.8116], ["O", 0.1576, 0.576, 0.6781], ["B", 0.6677, 0.5929, 0.8859], ["B", 0.1428, 0.5974, 0.8888], ["B", 0.9261, 0.2625, 0.829], ["B", 0.4435, 0.4149, 0.707], ["B", 0.1575, 0.5827, 0.9462], ["B", 0.8656, 0.4233, 0.9571], ["B", 0.0137, 0.7712, 0.9512], ["O", 0.5896, 0.741, 0.727], ["B", 0.7762, 0.8144, 0.7796], ["B", 0.0217, 0.8354, 0.8938], ["N", 0.5529, 0.8457, 0.6824], ["N", 0.6068, 0.0577, 0.8428], ["B", 0.0694, 0.9314, 0.8577], ["O", 0.574, 0.6298, 0.6821], ["N", 0.9525, 0.1902, 0.6777], ["O", 0.822, 0.2921, 0.8371], ["N", 0.8665, 0.6867, 0.9635], ["B", 0.3582, 0.3718, 0.7597], ["O", 0.0358, 0.5258, 0.8089], ["O", 0.2297, 0.3757, 0.76], ["B", 0.3762, 0.196, 0.9008], ["O", 0.9062, 0.1381, 0.815], ["B", 0.3854, 0.4336, 0.8208], ["O", 0.1584, 0.9347, 0.8811], ["O", 0.0573, 0.7565, 0.8128], ["N", 0.4548, 0.1367, 0.9169], ["N", 0.1633, 0.5994, 0.9169], ["N", 0.686, 0.597, 0.9186], ["O", 0.8119, 0.9735, 0.8683], ["B", 0.5878, 0.1505, 0.9046], ["B", 0.4231, 0.3583, 0.6522], ["N", 0.6933, 0.9457, 0.9634], ["O", 0.0148, 0.4944, 0.6354], ["B", 0.039, 0.991, 0.6677], ["N", 0.0115, 0.0453, 0.6411], ["N", 0.6542, 0.2474, 0.8799], ["N", 0.6476, 0.4789, 0.8667], ["N", 0.4904, 0.5529, 0.8368], ["B", 0.8229, 0.6721, 0.9327], ["B", 0.534, 0.6862, 0.8532], ["B", 0.6151, 0.5282, 0.8395], ["N", 0.3469, 0.2176, 0.7634], ["B", 0.6833, 0.2971, 0.6706], ["O", 0.8386, 0.5698, 0.7261], ["O", 0.0906, 0.9724, 0.829], ["N", 0.2203, 0.9469, 0.7456], ["B", 0.4616, 0.9031, 0.6933], ["N", 0.6624, 0.7133, 0.8714], ["N", 0.4671, 0.4733, 0.7343], ["O", 0.5478, 0.9654, 0.6369]]}, "structure_after_r2scan": {"lattice_angstrom": [[9.228, 5.328, 0.0], [-9.228, 5.328, 0.0], [0.0, 0.0, 45.536]], "sites_fractional": [["Si", 0.0031, 0.4992, 0.6003], ["Si", 0.1657, 0.8361, 0.6043], ["Si", 0.0005, 0.0065, 0.6036], ["Si", 0.1631, 0.3305, 0.6017], ["Si", 0.3297, 0.6671, 0.6022], ["Si", 0.3389, 0.1779, 0.6017], ["Si", 0.5012, 0.4985, 0.6004], ["Si", 0.6608, 0.8218, 0.6007], ["Si", 0.5101, 0.993, 0.6028], ["Si", 0.6723, 0.337, 0.6032], ["Si", 0.8384, 0.6661, 0.6001], ["Si", 0.8327, 0.1682, 0.5992], ["C", 0.1667, 0.6706, 0.5882], ["C", 0.3392, 0.003, 0.5924], ["C", 0.1677, 0.1671, 0.5878], ["C", 0.3313, 0.4996, 0.5892], ["C", 0.4974, 0.8271, 0.5866], ["C", 0.5059, 0.3354, 0.5872], ["C", 0.6693, 0.6628, 0.587], ["C", 0.83, 0.9969, 0.5887], ["C", 0.6648, 0.1668, 0.5883], ["C", 0.8359, 0.4985, 0.587], ["C", 0.0024, 0.8392, 0.5889], ["C", 0.0013, 0.3332, 0.5865], ["Si", 0.1667, 0.6679, 0.5467], ["Si", 0.3345, 0.0003, 0.5479], ["Si", 0.1665, 0.1665, 0.5466], ["Si", 0.3324, 0.4999, 0.5469], ["Si", 0.4991, 0.8321, 0.5461], ["Si", 0.5017, 0.3337, 0.5463], ["Si", 0.6672, 0.6658, 0.546], ["Si", 0.8327, 0.9988, 0.5468], ["Si", 0.6655, 0.1669, 0.5467], ["Si", 0.8332, 0.499, 0.5462], ["Si", 0.0007, 0.835, 0.547], ["Si", 0.0005, 0.3335, 0.5459], ["C", 0.1667, 0.5, 0.5328], ["C", 0.3333, 0.8333, 0.5328], ["C", 0.1667, 1.0, 0.5328], ["C", 0.3333, 0.3333, 0.5328], ["C", 0.5, 0.6667, 0.5328], ["C", 0.5, 0.1667, 0.5328], ["C", 0.6667, 0.5, 0.5328], ["C", 0.8333, 0.8333, 0.5328], ["C", 0.6667, 1.0, 0.5328], ["C", 0.8333, 0.3333, 0.5328], ["C", 0.0, 0.6667, 0.5328], ["C", 0.0, 0.1667, 0.5328], ["Si", 0.1667, 0.5, 0.4912], ["Si", 0.3333, 0.8333, 0.4912], ["Si", 0.1667, 1.0, 0.4912], ["Si", 0.3333, 0.3333, 0.4912], ["Si", 0.5, 0.6667, 0.4912], ["Si", 0.5, 0.1667, 0.4912], ["Si", 0.6667, 0.5, 0.4912], ["Si", 0.8333, 0.8333, 0.4912], ["Si", 0.6667, 1.0, 0.4912], ["Si", 0.8333, 0.3333, 0.4912], ["Si", 0.0, 0.6667, 0.4912], ["Si", 0.0, 0.1667, 0.4912], ["C", 0.1667, 0.6667, 0.4774], ["C", 0.3333, 0.0, 0.4774], ["C", 0.1667, 0.1667, 0.4774], ["C", 0.3333, 0.5, 0.4774], ["C", 0.5, 0.8333, 0.4774], ["C", 0.5, 0.3333, 0.4774], ["C", 0.6667, 0.6667, 0.4774], ["C", 0.8333, 0.0, 0.4774], ["C", 0.6667, 0.1667, 0.4774], ["C", 0.8333, 0.5, 0.4774], ["C", 0.0, 0.8333, 0.4774], ["C", 0.0, 0.3333, 0.4774], ["Si", 0.1667, 0.6667, 0.4359], ["Si", 0.3333, 0.0, 0.4359], ["Si", 0.1667, 0.1667, 0.4359], ["Si", 0.3333, 0.5, 0.4359], ["Si", 0.5, 0.8333, 0.4359], ["Si", 0.5, 0.3333, 0.4359], ["Si", 0.6667, 0.6667, 0.4359], ["Si", 0.8333, 0.0, 0.4359], ["Si", 0.6667, 0.1667, 0.4359], ["Si", 0.8333, 0.5, 0.4359], ["Si", 0.0, 0.8333, 0.4359], ["Si", 0.0, 0.3333, 0.4359], ["C", 1.0, 0.5, 0.4222], ["C", 0.1667, 0.8333, 0.4222], ["C", 0.0, 0.0, 0.4222], ["C", 0.1667, 0.3333, 0.4222], ["C", 0.3333, 0.6667, 0.4222], ["C", 0.3333, 0.1667, 0.4222], ["C", 0.5, 0.5, 0.4222], ["C", 0.6667, 0.8333, 0.4222], ["C", 0.5, 1.0, 0.4222], ["C", 0.6667, 0.3333, 0.4222], ["C", 0.8333, 0.6667, 0.4222], ["C", 0.8333, 0.1667, 0.4222], ["Si", 1.0, 0.5, 0.3806], ["Si", 0.1667, 0.8333, 0.3806], ["Si", 0.0, 0.0, 0.3806], ["Si", 0.1667, 0.3333, 0.3806], ["Si", 0.3333, 0.6667, 0.3806], ["Si", 0.3333, 0.1667, 0.3806], ["Si", 0.5, 0.5, 0.3806], ["Si", 0.6667, 0.8333, 0.3806], ["Si", 0.5, 1.0, 0.3806], ["Si", 0.6667, 0.3333, 0.3806], ["Si", 0.8333, 0.6667, 0.3806], ["Si", 0.8333, 0.1667, 0.3806], ["C", 0.1667, 0.6667, 0.3668], ["C", 0.3333, 0.0, 0.3668], ["C", 0.1667, 0.1667, 0.3668], ["C", 0.3333, 0.5, 0.3668], ["C", 0.5, 0.8333, 0.3668], ["C", 0.5, 0.3333, 0.3668], ["C", 0.6667, 0.6667, 0.3668], ["C", 0.8333, 0.0, 0.3668], ["C", 0.6667, 0.1667, 0.3668], ["C", 0.8333, 0.5, 0.3668], ["C", 0.0, 0.8333, 0.3668], ["C", 0.0, 0.3333, 0.3668], ["H", 0.1667, 0.6667, 0.3433], ["H", 0.3333, 0.0, 0.3433], ["H", 0.1667, 0.1667, 0.3433], ["H", 0.3333, 0.5, 0.3433], ["H", 0.5, 0.8333, 0.3433], ["H", 0.5, 0.3333, 0.3433], ["H", 0.6667, 0.6667, 0.3433], ["H", 0.8333, 0.0, 0.3433], ["H", 0.6667, 0.1667, 0.3433], ["H", 0.8333, 0.5, 0.3433], ["H", 0.0, 0.8333, 0.3433], ["H", 0.0, 0.3333, 0.3433], ["Si", 0.0032, 0.5028, 0.0007], ["Si", 0.1601, 0.8325, 0.0008], ["Si", 0.9917, 0.9969, 0.0017], ["Si", 0.1766, 0.3248, 0.9976], ["Si", 0.3226, 0.6599, 0.9991], ["Si", 0.3325, 0.162, 0.0002], ["Si", 0.5043, 0.5045, 0.9979], ["Si", 0.665, 0.8519, 0.9991], ["Si", 0.4915, 0.9997, 0.9998], ["Si", 0.6768, 0.3361, 0.9982], ["Si", 0.833, 0.6688, 0.9998], ["Si", 0.8289, 0.1633, 0.006], ["C", 0.1646, 0.668, 0.0147], ["C", 0.3286, 0.9968, 0.0145], ["C", 0.1645, 0.1604, 0.0142], ["C", 0.334, 0.498, 0.0124], ["C", 0.4915, 0.8311, 0.0124], ["C", 0.5041, 0.3352, 0.0117], ["C", 0.6667, 0.6754, 0.0116], ["C", 0.8316, 0.0009, 0.0169], ["C", 0.6627, 0.1647, 0.0144], ["C", 0.8351, 0.5022, 0.0145], ["C", 0.9966, 0.8339, 0.0148], ["C", 0.0041, 0.331, 0.0114], ["Si", 0.166, 0.6672, 0.0555], ["Si", 0.3322, 0.9989, 0.0554], ["Si", 0.1665, 0.1655, 0.0553], ["Si", 0.3337, 0.4992, 0.0544], ["Si", 0.498, 0.8321, 0.0546], ["Si", 0.5016, 0.3344, 0.0541], ["Si", 0.6664, 0.6687, 0.0542], ["Si", 0.833, 0.9995, 0.057], ["Si", 0.6655, 0.1662, 0.0558], ["Si", 0.8335, 0.5009, 0.0552], ["Si", 0.9997, 0.8334, 0.0556], ["Si", 0.0012, 0.3326, 0.0551], ["C", 0.1667, 0.5, 0.069], ["C", 0.3333, 0.8333, 0.069], ["C", 0.1667, 1.0, 0.069], ["C", 0.3333, 0.3333, 0.069], ["C", 0.5, 0.6667, 0.069], ["C", 0.5, 0.1667, 0.069], ["C", 0.6667, 0.5, 0.069], ["C", 0.8333, 0.8333, 0.069], ["C", 0.6667, 1.0, 0.069], ["C", 0.8333, 0.3333, 0.069], ["C", 0.0, 0.6667, 0.069], ["C", 0.0, 0.1667, 0.069], ["Si", 0.1667, 0.5, 0.1106], ["Si", 0.3333, 0.8333, 0.1106], ["Si", 0.1667, 1.0, 0.1106], ["Si", 0.3333, 0.3333, 0.1106], ["Si", 0.5, 0.6667, 0.1106], ["Si", 0.5, 0.1667, 0.1106], ["Si", 0.6667, 0.5, 0.1106], ["Si", 0.8333, 0.8333, 0.1106], ["Si", 0.6667, 1.0, 0.1106], ["Si", 0.8333, 0.3333, 0.1106], ["Si", 0.0, 0.6667, 0.1106], ["Si", 0.0, 0.1667, 0.1106], ["C", 0.1667, 0.6667, 0.1244], ["C", 0.3333, 0.0, 0.1244], ["C", 0.1667, 0.1667, 0.1244], ["C", 0.3333, 0.5, 0.1244], ["C", 0.5, 0.8333, 0.1244], ["C", 0.5, 0.3333, 0.1244], ["C", 0.6667, 0.6667, 0.1244], ["C", 0.8333, 0.0, 0.1244], ["C", 0.6667, 0.1667, 0.1244], ["C", 0.8333, 0.5, 0.1244], ["C", 0.0, 0.8333, 0.1244], ["C", 0.0, 0.3333, 0.1244], ["Si", 0.1667, 0.6667, 0.1659], ["Si", 0.3333, 0.0, 0.1659], ["Si", 0.1667, 0.1667, 0.1659], ["Si", 0.3333, 0.5, 0.1659], ["Si", 0.5, 0.8333, 0.1659], ["Si", 0.5, 0.3333, 0.1659], ["Si", 0.6667, 0.6667, 0.1659], ["Si", 0.8333, 0.0, 0.1659], ["Si", 0.6667, 0.1667, 0.1659], ["Si", 0.8333, 0.5, 0.1659], ["Si", 0.0, 0.8333, 0.1659], ["Si", 0.0, 0.3333, 0.1659], ["C", 1.0, 0.5, 0.1796], ["C", 0.1667, 0.8333, 0.1796], ["C", 0.0, 0.0, 0.1796], ["C", 0.1667, 0.3333, 0.1796], ["C", 0.3333, 0.6667, 0.1796], ["C", 0.3333, 0.1667, 0.1796], ["C", 0.5, 0.5, 0.1796], ["C", 0.6667, 0.8333, 0.1796], ["C", 0.5, 1.0, 0.1796], ["C", 0.6667, 0.3333, 0.1796], ["C", 0.8333, 0.6667, 0.1796], ["C", 0.8333, 0.1667, 0.1796], ["Si", 1.0, 0.5, 0.2212], ["Si", 0.1667, 0.8333, 0.2212], ["Si", 0.0, 0.0, 0.2212], ["Si", 0.1667, 0.3333, 0.2212], ["Si", 0.3333, 0.6667, 0.2212], ["Si", 0.3333, 0.1667, 0.2212], ["Si", 0.5, 0.5, 0.2212], ["Si", 0.6667, 0.8333, 0.2212], ["Si", 0.5, 1.0, 0.2212], ["Si", 0.6667, 0.3333, 0.2212], ["Si", 0.8333, 0.6667, 0.2212], ["Si", 0.8333, 0.1667, 0.2212], ["C", 0.1667, 0.6667, 0.235], ["C", 0.3333, 0.0, 0.235], ["C", 0.1667, 0.1667, 0.235], ["C", 0.3333, 0.5, 0.235], ["C", 0.5, 0.8333, 0.235], ["C", 0.5, 0.3333, 0.235], ["C", 0.6667, 0.6667, 0.235], ["C", 0.8333, 0.0, 0.235], ["C", 0.6667, 0.1667, 0.235], ["C", 0.8333, 0.5, 0.235], ["C", 0.0, 0.8333, 0.235], ["C", 0.0, 0.3333, 0.235], ["H", 0.1667, 0.6667, 0.2585], ["H", 0.3333, 0.0, 0.2585], ["H", 0.1667, 0.1667, 0.2585], ["H", 0.3333, 0.5, 0.2585], ["H", 0.5, 0.8333, 0.2585], ["H", 0.5, 0.3333, 0.2585], ["H", 0.6667, 0.6667, 0.2585], ["H", 0.8333, 0.0, 0.2585], ["H", 0.6667, 0.1667, 0.2585], ["H", 0.8333, 0.5, 0.2585], ["H", 0.0, 0.8333, 0.2585], ["H", 0.0, 0.3333, 0.2585], ["O", 0.0615, 0.3589, 0.8397], ["B", 0.9349, 0.1638, 0.7095], ["B", 0.6856, 0.1742, 0.85], ["B", 0.2968, 0.0843, 0.7568], ["O", 0.2288, 0.3887, 0.8811], ["N", 0.6616, 0.6668, 0.7705], ["B", 0.3044, 0.3756, 0.903], ["B", 0.5601, 0.2976, 0.8699], ["B", 0.575, 0.744, 0.6982], ["N", 0.8629, 0.6576, 0.6374], ["B", 0.7629, 0.0456, 0.7524], ["N", 0.4792, 0.7782, 0.8614], ["N", 0.7008, 0.3707, 0.6417], ["N", 0.7766, 0.9477, 0.7729], ["B", 0.8074, 0.8138, 0.8656], ["B", 0.8329, 0.187, 0.6634], ["B", 0.2684, 0.6948, 0.6648], ["O", 0.9501, 0.9894, 0.9667], ["N", 0.4907, 0.0208, 0.9623], ["B", 0.4208, 0.0969, 0.9473], ["B", 0.5377, 0.5298, 0.9324], ["O", 0.3207, 0.6765, 0.6384], ["B", 0.2625, 0.918, 0.6664], ["N", 0.7858, 0.0857, 0.7207], ["N", 0.714, 0.1859, 0.6782], ["N", 0.1219, 0.6002, 0.8606], ["B", 0.0954, 0.3158, 0.7496], ["N", 0.9028, 0.5302, 0.6762], ["B", 0.8375, 0.9918, 0.9518], ["B", 0.16, 0.2968, 0.8565], ["N", 0.9329, 0.8004, 0.8671], ["B", 0.4189, 0.2777, 0.7926], ["B", 0.9925, 0.7738, 0.653], ["B", 0.5774, 0.6325, 0.7442], ["O", 0.8662, 0.042, 0.9243], ["B", 0.3484, 0.2334, 0.8415], ["B", 0.0272, 0.531, 0.6649], ["N", 0.3875, 0.3217, 0.6843], ["N", 0.282, 0.2381, 0.9165], ["B", 0.2829, 0.1562, 0.6828], ["O", 0.6719, 0.3737, 0.6953], ["B", 0.0285, 0.6309, 0.7971], ["O", 0.1399, 0.314, 0.6379], ["N", 0.4509, 0.4325, 0.7914], ["B", 0.2805, 0.8466, 0.7452], ["O", 0.9826, 0.6276, 0.7686], ["N", 0.6508, 0.0687, 0.9189], ["B", 0.8133, 0.0752, 0.7922], ["O", 0.1392, 0.8269, 0.9647], ["N", 0.0137, 0.5031, 0.962], ["O", 0.1383, 0.1026, 0.6859], ["B", 0.807, 0.4906, 0.7014], ["N", 0.3991, 0.2194, 0.8698], ["B", 0.0437, 0.191, 0.6528], ["B", 0.856, 0.301, 0.7644], ["N", 0.3218, 0.8386, 0.6784], ["B", 0.9179, 0.0846, 0.8701], ["O", 0.856, 0.1588, 0.8834], ["B", 0.081, 0.508, 0.8378], ["B", 0.5392, 0.908, 0.8499], ["O", 0.8396, 0.1851, 0.6339], ["B", 0.2695, 0.2258, 0.9475], ["B", 0.6757, 0.1, 0.7052], ["O", 0.8996, 0.8332, 0.7947], ["N", 0.7673, 0.1517, 0.7726], ["O", 0.4241, 0.4992, 0.9142], ["B", 0.875, 0.5273, 0.7525], ["O", 0.7935, 0.3841, 0.7602], ["N", 0.3309, 0.1478, 0.9628], ["O", 0.3185, 0.7589, 0.738], ["O", 0.0528, 0.2121, 0.7277], ["O", 0.3528, 0.2331, 0.636], ["O", 0.0583, 0.1486, 0.8639], ["B", 0.6075, 0.5571, 0.7929], ["N", 0.7302, 0.3408, 0.9625], ["B", 0.8141, 0.5177, 0.65], ["N", 0.6225, 0.7779, 0.6376], ["O", 0.3272, 0.0608, 0.6758], ["O", 0.5272, 0.0241, 0.7115], ["O", 0.2075, 0.2988, 0.9632], ["B", 0.5717, 0.6371, 0.6522], ["N", 0.9661, 0.7493, 0.9201], ["N", 0.1436, 0.8391, 0.6429], ["N", 0.5033, 0.4973, 0.6385], ["O", 0.5198, 0.5153, 0.9624], ["B", 0.6049, 0.007, 0.9476], ["O", 0.4252, 0.2151, 0.8177], ["O", 0.9751, 0.8482, 0.676], ["O", 0.6881, 0.5661, 0.8165], ["B", 0.7859, 0.089, 0.9082], ["O", 0.2846, 0.6368, 0.9644], ["B", 0.5708, 0.8651, 0.652], ["O", 0.0012, 0.3618, 0.7579], ["N", 0.263, 0.3001, 0.8331], ["B", 0.0171, 0.8512, 0.8103], ["O", 0.1567, 0.5789, 0.6787], ["B", 0.6626, 0.5676, 0.8862], ["B", 0.1499, 0.5981, 0.8886], ["B", 0.9206, 0.2594, 0.8293], ["B", 0.4426, 0.4211, 0.7075], ["B", 0.161, 0.5836, 0.9459], ["B", 0.8678, 0.4201, 0.9563], ["B", 0.0091, 0.7651, 0.9504], ["O", 0.599, 0.7471, 0.727], ["B", 0.784, 0.8181, 0.7788], ["B", 0.0198, 0.8131, 0.8924], ["N", 0.5461, 0.8429, 0.6828], ["N", 0.6116, 0.0379, 0.8379], ["B", 0.0755, 0.9119, 0.857], ["O", 0.572, 0.6302, 0.6825], ["N", 0.9528, 0.1913, 0.6779], ["O", 0.813, 0.2855, 0.8362], ["N", 0.862, 0.6857, 0.9631], ["B", 0.3616, 0.3784, 0.7608], ["O", 0.0439, 0.5235, 0.809], ["O", 0.23, 0.3782, 0.7611], ["B", 0.3634, 0.1835, 0.9005], ["O", 0.9069, 0.1394, 0.8148], ["B", 0.3773, 0.4357, 0.8219], ["O", 0.1579, 0.9191, 0.8818], ["O", 0.0646, 0.7547, 0.8116], ["N", 0.4483, 0.1303, 0.9168], ["N", 0.1698, 0.6019, 0.9169], ["N", 0.679, 0.5833, 0.9186], ["O", 0.8157, 0.9439, 0.8638], ["B", 0.5745, 0.1335, 0.9029], ["B", 0.4211, 0.3581, 0.6529], ["N", 0.6952, 0.9518, 0.9647], ["O", 0.0164, 0.4948, 0.6356], ["B", 0.0373, 0.9903, 0.668], ["N", 0.0104, 0.0448, 0.6414], ["N", 0.6319, 0.2171, 0.8766], ["N", 0.6277, 0.4537, 0.8668], ["N", 0.4713, 0.5548, 0.8386], ["B", 0.8172, 0.6621, 0.9322], ["B", 0.5202, 0.6773, 0.8571], ["B", 0.6156, 0.5512, 0.8435], ["N", 0.3554, 0.2263, 0.7643], ["B", 0.6827, 0.2973, 0.6707], ["O", 0.8445, 0.5695, 0.7262], ["O", 0.0983, 0.967, 0.8293], ["N", 0.2456, 0.9495, 0.751], ["B", 0.4576, 0.9019, 0.6948], ["N", 0.666, 0.6848, 0.8671], ["N", 0.4683, 0.4793, 0.7347], ["O", 0.5469, 0.9666, 0.637]]}, "definitions": "The barrier for holes is the channel's valence edge less the insulator's, and that for electrons is the insulator's conduction edge less the channel's. By our own rule, the glass's valence edge passes over one filled level for every 20 anions, which in oxides usually puts it 0.2 to 0.7 eV under the highest, and with nitrogen can put it further. Its conduction edge passes over up to as many empty levels that are spread over fewer than ten atoms.", "run_times": ["r²SCAN and HSE06 on the channel's crystal (8 atoms): 8 s on 16 vCPUs (Intel Xeon).", "melt, quench and vibrations of the glass with PET-MAD, 6 runs (143 atoms): 3,389 to 4,560 s each on 4 vCPUs (AMD EPYC).", "r²SCAN relaxation of the glass in the DFT code, 6 runs (143 atoms): 222 to 706 s each on 16 vCPUs (AMD EPYC).", "levels of the glass in the DFT code, once with HSE06 and twice with dielectric-dependent PBE0, 6 runs (143 atoms): 237 to 457 s each on 16 vCPUs (AMD EPYC, Intel Xeon).", "melt and quench of the insulator on the channel with PET-MAD, 10 runs (314 atoms): 1,373 to 3,285 s each on 16 vCPUs (AMD EPYC).", "r²SCAN relaxation of the stack in the DFT code, 10 runs (410 atoms): 186 to 609 s each on 16 vCPUs (Intel Xeon)."]}